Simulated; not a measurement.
{"material": "Ccce AuSn₄(010) on Pm-3m LaMg(100)", "family": "joints between two conductors", "design": {"substrate": "LaMg", "film": "AuSn4", "fit": 1}, "method": "One abrupt interface between two stoichiometric slabs in vacuum, at 0 K, with the film strained to the substrate. Indices are on the axes of each space group's standard setting. Each crystal was relaxed beforehand in r²SCAN+rVV10 in VASP. The learned potential PET-MAD ranked its faces and endings, and with D3 chose the arrangement, and but for magnetic metals and some other magnets set the film's thinning and inner displacements and each slab's far face, which DFT holds as they are. r²SCAN+rVV10 in our DFT code (PAW, 480 eV, dipole correction) relaxed up to 6 Å on each side of the interface, and the same atoms of each slab alone, for up to three pairs of endings. The values are those of the pair with the highest work of separation less the cost of its two cuts, which is the potential's less what the bare slabs gain in DFT.", "check_against_measurements": {"summary": "The works were compared with published values for 30 pairs. The 6 pairs of solid elements, whose values rest on estimated surface energies, were 0.27 J/m² off (root mean square), but the 24 of a metal on a carbide, nitride or boride, mostly measured as liquid drops and then raised by 28% (the median by which the solid metals' calculated surface energies exceed their liquids' measured surface tensions), were 1.3 J/m² too high on average, and their differences hardly beat predicting none (1.15 against 1.26 J/m²). The work functions of 41 faces, nearly all of elements, were 0.31 eV off, and 0.11 eV too low on average. Works between other compounds, and the distance, are unchecked. About a fifth of the library was added after this comparison: most of its magnets, ordered alloys and semimetals, every crystal of over 24 atoms, and those with Pr, Nd or a noble gas.", "properties": {"work of separation": {"bar": "missed, with an error in a change of 1.18 J/m², against a bar of 0.45 and 1.44 for predicting no change", "least_change_taken_as_resolved": "1.45 J/m²"}, "contact potential": {"bar": "missed, with an error in a change of 0.41 eV, against a bar of 0.30 and 0.82 for predicting no change", "least_change_taken_as_resolved": "0.45 eV"}}}, "warnings": ["Nothing tests how far the two crystals would react in time, or whether this interface could be grown. Other faces, endings or oxygen contents can give very different values."], "caution": "Some of these results are doubtful; see the notes after them.", "substrate": {"formula": "LaMg", "space_group": "Pm-3m", "lattice_lengths_A": [3.963, 3.963, 3.963], "face": "(100)", "cells_in_the_ending": 1, "outer_planes_before_relaxing": "La, Mg at 2.0 Å", "on_the_relaxed_bare_face": "each element's outermost atom lies at a depth of 0.0 Å for La and 1.8 Å for Mg", "bare_work_function_eV": 2.52}, "film": {"formula": "AuSn4", "space_group": "Ccce", "lattice_lengths_A": [6.533, 11.803, 6.516], "face": "(010)", "cells_in_the_ending": 1, "outer_planes_before_relaxing": "Au, Sn₄ at 1.5 Å (the cut goes through a plane of Au₂, and leaves it partly filled, with Au)", "on_the_relaxed_bare_face": "each element's outermost atom lies at a depth of 0.0 Å for Au and 0.8 Å for Sn", "note": "The lattice lengths are the unstrained crystal's, and the bare levels the strained film's.", "bare_work_function_eV": 4.13}, "fit": "2 cells of AuSn₄(010) on 5 of LaMg(100), with [10-1] along [012], in 78.5 Å² and 70 atoms; the film is strained by −3.8% and −4.1% in the plane and +4.6% along its normal", "values": {"work_of_separation_J_per_m2": 2.47, "shortest_distance_across_A": 2.75, "contact_potential_eV": 1.61}, "standard_errors": {}, "definitions": {"work_of_separation_J_per_m2": "The energy to part the interface into two relaxed slabs, with the film still strained.", "shortest_distance_across_A": "The shortest distance between an atom of the substrate and one of the film.", "contact_potential_eV": "The film's work function less the substrate's, on the bare faces that join."}, "search": ["the learned potential PET-MAD, with D3's dispersion, relaxed 32 placings of 2 pairs of endings, and has a work of separation of 2.57 J/m² for this one", "LaMg ends, before relaxing and in one cell of its face, in La, Mg at 2.0 Å", "AuSn₄ ends, before relaxing and in one cell of its face, in Au, Sn₄ at 1.5 Å (the cut goes through a plane of Au₂, and leaves it partly filled, with Au)"], "other_endings": ["in the same DFT with LaMg ending in Mg, La at 2.0 Å, which ranks 0.78 J/m² behind: contact potential +0.61 eV and work of separation 1.69 J/m², with a bare work function of 3.52 eV for LaMg and Au–Mg nearest across (its joined cell's furthest atom, of Sn, moved 1.59 Å; less sure, for a rearranged joined cell, a rearranged bare slab and a slab that may have changed form)"], "bonding": "shortest distance across 2.75 Å (Au–Mg, the film's atom first); contacts within 1.17 times their covalent radii and 0.7 Å of both atoms' shortest: Au–Mg 2.5 per nm² at 2.75–2.78 Å, Au–La 10.2 per nm² at 3.09–3.22 Å, Sn–La 20.4 per nm² at 3.19–3.50 Å", "structure": {"cell_A": [[3.963, 7.927, 0.0], [-7.927, 3.963, 0.0], [0.0, 0.0, 35.84]], "symbols": "Mg La Mg La Mg La Mg La Mg La Mg La Mg La Mg La Mg La Mg La Mg La Mg La Mg La Mg La Mg La Au Sn Sn Sn Sn Sn Sn Sn Sn Au Au Sn Sn Sn Sn Sn Sn Sn Sn Au Au Sn Sn Sn Sn Sn Sn Sn Sn Au Au Sn Sn Sn Sn Sn Sn Sn Sn Au", "substrate_atoms": 30, "positions_from_the_learned_potential_A": [[-1.98, 5.94, 6.68], [-3.96, 3.96, 8.65], [-1.98, 5.94, 10.64], [-3.98, 3.97, 12.49], [-2.27, 5.85, 14.76], [-4.18, 3.22, 16.82], [-1.98, 9.9, 6.68], [-3.96, 7.92, 8.65], [-1.98, 9.91, 10.64], [-3.95, 7.9, 12.51], [-2.0, 9.92, 14.38], [-3.77, 8.63, 16.83], [-5.94, 5.94, 6.68], [-3.96, 11.89, 8.65], [-5.94, 5.94, 10.64], [0.02, 0.1, 12.63], [-5.65, 5.95, 14.78], [-0.26, 0.48, 16.75], [1.98, 5.94, 6.68], [0.0, 3.96, 8.65], [1.98, 5.94, 10.64], [0.02, 3.96, 12.71], [2.16, 5.94, 14.47], [0.02, 3.94, 16.62], [-1.98, 1.97, 6.68], [0.0, 7.92, 8.65], [-1.98, 1.98, 10.64], [-0.04, 7.84, 12.66], [-2.14, 2.0, 14.48], [0.23, 7.43, 16.72], [-3.52, 9.44, 29.16], [-1.61, 7.79, 28.41], [2.5, 7.13, 28.41], [0.12, 5.44, 28.47], [0.76, 9.47, 28.48], [-2.19, 8.76, 25.64], [3.06, 6.18, 25.64], [-0.22, 6.1, 25.59], [1.1, 8.84, 25.59], [-0.56, 0.53, 23.95], [1.43, 4.49, 23.94], [-0.9, 4.83, 22.33], [-2.25, 2.08, 22.14], [-0.89, 8.15, 22.19], [1.82, 6.78, 22.1], [-0.45, 5.42, 19.52], [-2.42, 1.57, 19.11], [-1.5, 8.42, 19.29], [2.36, 6.37, 19.11], [-2.44, 5.83, 17.5], [-1.54, 3.49, 29.16], [0.37, 1.84, 28.41], [-3.45, 5.15, 28.41], [-5.83, 3.46, 28.47], [-5.18, 7.49, 28.48], [-0.2, 2.81, 25.64], [-2.89, 4.2, 25.64], [-6.17, 4.12, 25.59], [-4.84, 6.86, 25.59], [-2.54, 6.47, 23.95], [-4.52, 2.51, 23.94], [-2.84, 10.84, 22.22], [-4.15, 8.21, 22.47], [1.05, 2.19, 22.35], [-4.23, 4.85, 22.44], [-6.48, 3.34, 19.29], [-4.45, 7.56, 19.73], [0.42, 2.42, 19.52], [-3.56, 4.38, 19.7], [-5.46, 6.01, 17.55]], "relaxed_positions_A": [[-1.98, 5.94, 6.68], [-3.96, 3.96, 8.65], [-1.98, 5.94, 10.64], [-3.96, 3.98, 12.47], [-2.24, 5.9, 14.73], [-4.19, 3.36, 16.77], [-1.98, 9.9, 6.68], [-3.96, 7.92, 8.65], [-1.98, 9.91, 10.64], [-3.98, 7.9, 12.47], [-2.0, 9.89, 14.36], [-3.76, 8.55, 16.84], [-5.94, 5.94, 6.68], [-3.96, 11.89, 8.65], [-5.94, 5.94, 10.64], [0.04, 0.11, 12.62], [-5.68, 5.99, 14.76], [-0.24, 0.41, 16.79], [1.98, 5.94, 6.68], [0.0, 3.96, 8.65], [1.98, 5.94, 10.64], [0.01, 3.95, 12.67], [2.12, 5.94, 14.47], [0.01, 3.96, 16.63], [-1.98, 1.97, 6.68], [0.0, 7.92, 8.65], [-1.98, 1.98, 10.64], [-0.03, 7.82, 12.62], [-2.12, 1.99, 14.45], [0.2, 7.52, 16.81], [-3.5, 9.43, 29.23], [-1.59, 7.78, 28.47], [2.52, 7.12, 28.48], [0.14, 5.44, 28.53], [0.79, 9.46, 28.54], [-2.16, 8.75, 25.71], [3.08, 6.17, 25.71], [-0.2, 6.09, 25.66], [1.13, 8.83, 25.66], [-0.53, 0.52, 24.02], [1.45, 4.48, 24.01], [-0.85, 4.83, 22.39], [-2.24, 2.04, 22.19], [-0.88, 8.14, 22.29], [1.87, 6.78, 22.18], [-0.42, 5.46, 19.57], [-2.46, 1.6, 19.13], [-1.56, 8.42, 19.4], [2.4, 6.36, 19.15], [-2.41, 5.83, 17.48], [-1.52, 3.49, 29.23], [0.39, 1.84, 28.47], [-3.43, 5.14, 28.48], [-5.81, 3.45, 28.53], [-5.16, 7.48, 28.54], [-0.18, 2.81, 25.71], [-2.86, 4.19, 25.71], [-6.15, 4.11, 25.66], [-4.82, 6.85, 25.66], [-2.51, 6.47, 24.02], [-4.49, 2.5, 24.01], [-2.81, 10.82, 22.29], [-4.16, 8.18, 22.53], [1.06, 2.18, 22.4], [-4.17, 4.82, 22.48], [-6.42, 3.41, 19.36], [-4.5, 7.52, 19.76], [0.37, 2.44, 19.56], [-3.5, 4.41, 19.7], [-5.52, 6.05, 17.54]], "largest_force_eV_per_A": 0.023}, "notes_on_the_results": {"warnings": ["The joined cell has rearranged, moving an atom of Au in AuSn₄ by 3.3 Å, and another search could end elsewhere.", "Alone, the slab of AuSn₄ has rearranged, moving an atom of Au by 3.3 Å. Its bare levels are that slab's, and the work is measured against it.", "In the joined cell, through much of the slab of AuSn₄, some distances between neighbours have changed by about 0.5 Å beyond any strain, so it may no longer have the structure that is named."]}, "run_times": ["structure search with the learned potential PET-MAD and D3 (70 atoms): 199 s on 16 vCPUs (AMD EPYC).", "r²SCAN+rVV10 relaxation of a slab in our DFT code, 3 runs (40 to 70 atoms): 68 to 149 s each on 16 vCPUs (AMD EPYC, Intel Xeon).", "r²SCAN+rVV10 single point of a slab in our DFT code, 3 runs (40 to 70 atoms): 38 to 195 s each on 16 vCPUs (AMD EPYC, Intel Xeon).", "r²SCAN+rVV10 relaxation of a slab in our DFT code, 2 runs (30 atoms): 65 to 119 s each on 16 vCPUs (AMD EPYC, Intel Xeon).", "r²SCAN+rVV10 single point of a slab in our DFT code, 2 runs (30 atoms): 165 to 171 s each on 16 vCPUs (Intel Xeon)."]}